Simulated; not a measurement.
{"formula": "NiNb4C2S4", "space_group": "P2/m", "property": "magnetic moments under pressure", "method": {"name": "r²SCAN, from cells of slightly less and more volume with the shape and atoms relaxed, at 0 K", "program": "dft", "known_error": "In our tests of r²SCAN on three strongly magnetic metals, the net moment's fall with pressure was within 12% of the measured one in two of them, but three times too small in YFe₂, and in 29 crystals whose d ln m/d ln V was 1 or more, another meta-GGA found no magnetic order in half, and typically differed by a factor of two in the rest."}, "notes": ["The remaining notes are on the crystal's structure and ground state.", "r²SCAN can give a metal moments that are too large, or that the real one lacks, and can choose the wrong order."], "structure": {"cell": {"a": 5.755, "b": 3.333, "c": 8.654, "beta": 102.84}, "sites": [["Ni", "1a", 0, 0, 0], ["Nb", "2m", 0.1121, 0, 0.3659], ["Nb", "2n", 0.3704, 0.5, 0.6352], ["C", "1f", 0, 0.5, 0.5], ["C", "1g", 0.5, 0, 0.5], ["S", "2m", 0.2791, 0, 0.832], ["S", "2n", 0.2236, 0.5, 0.1677]], "relaxed_in": "r²SCAN", "starting_structure": "a calculated one from the Materials Project"}, "values": {"log_moment_slope_with_log_volume": 0.89, "hydrostatic_bulk_modulus_GPa": 134}, "ground_state": {"method": "r²SCAN", "program": "dft", "energy_above_hull_meV_per_atom": 25, "magnetic_order": "antiferromagnetic"}, "notes_on_the_results": {"notes": ["With 2% less and more volume (steps of 0.02 in ln V), and the shape and atoms relaxed, in the same magnetic order, the pressure changes by +2.82 and −2.53 GPa, which is a bulk modulus of 134 GPa. Each 1% of volume changes a by 0.28%, b by 0.27% and c by 0.43%, and the angles too.", "The integral of the spin density's size, which is 0.15 μB per atom, changes by −1.92% when squeezed and by +1.63% when stretched, so d ln m/d ln V is 0.89."]}, "run_times": {"this_property": ["r²SCAN relaxation in a fixed cell, 7 runs (22 atoms, 280 k-points, spin-polarised): from 36 s (3 steps) to 2.5 min (5 steps) on 16 vCPUs, summing to 10 min."]}}